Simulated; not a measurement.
{"formula": "CdBe4Te5", "space_group": "I-4m2", "property": "lattice thermal conductivity", "of": {"temperature_K": 300}, "method": {"name": "the phonons' Boltzmann equation with three-phonon, four-phonon and isotope scattering, and wave-like tunnelling between branches, on forces from r²SCAN+rVV10", "program": "The DFT code, phono3py 4.13 and FourPhonon 1.3, with our own scripts for the force constants", "known_error": "In our test of r²SCAN near 300 K on 44 crystals that are bonded in three dimensions, it lay typically 13% above single crystals' measured values and 50% above polycrystals', and one in ten was off by a factor of 2."}, "notes": ["Cd and Be are ordered here on sites with like surroundings, over which a real sample may mix them at random. The conductivity is the ordered model's. Scattering by disorder is left out, so the disordered alloy's may be several times lower, above all where it mixes unlike masses.", "The conductivity is a mean over directions, for the perfect lattice as it is at 0 K, whether or not that survives to this temperature.", "The force constants were fitted to the forces in 128 randomly displaced supercells, with Born charges found by perturbation theory with r²SCAN.", "The strongest bonds set the cubic forces' share, which says little of a loosely held atom.", "The carriers' medians are weighted by the heat that each mode carries, and that of the free path needn't be the product of the other two. These medians follow whichever modes still carry the heat, so more scattering can raise them.", "The carriers' speed along a direction is only its part that way, and the figures that name no direction are of the mean.", "Branches are counted from the lowest at each wavevector.", "The phonons' mesh has 1,014 wavevectors, and a listed mode's share of the heat is that of all its equivalent wavevectors together. The modes nearest Γ also stand for the longer waves that the mesh misses, so their shares, and those of the lowest frequencies, depend on the mesh.", "Tunnelling between branches is in the conductivity, and is left out of the shares of the heat and of the medians.", "The grains' walls are taken to scatter every phonon. The values by axis within one grain have the bulk crystal's tunnelling.", "An element's sites are numbered in the order in which the structure lists them.", "Wavevectors q are in the reciprocal axes of the conventional cell.", "The values leave out spin–orbit coupling.", "The remaining notes are on the crystal's structure and ground state.", "The gap in r²SCAN+rVV10 is typically 20 to 30% too narrow, by our tests.", "With spin–orbit coupling a gap in r²SCAN+rVV10 is usually too narrow, so it needn't be nearer the real one than the gap without."], "values": {"conductivity_W_per_m_K": 11, "conductivity_by_axis_W_per_m_K": {"a": 14, "b": 14, "c": 5.2}, "isotopically_pure_conductivity_W_per_m_K": 12, "conductivity_in_100_nm_grains_W_per_m_K": 5.9, "conductivity_by_axis_within_one_100_nm_grain_W_per_m_K": {"a": 8.0, "b": 8.0, "c": 1.8}, "frequency_below_which_heat_is_carried_in_100_nm_grains_cm-1": {"50%": 80, "90%": 124}, "percent_of_heat_by_the_lowest_three_branches_in_100_nm_grains": 22, "lattice_thermal_diffusivity_mm2_per_s": 7.5, "isochoric_heat_capacity_MJ_per_m3_K": 1.46, "heat_carriers": {"median_free_path_nm": 53, "median_speed_km_per_s": 1.8, "median_lifetime_ps": 32, "percent_of_heat_capacity_that_carries_half_the_heat": 3.3}, "heat_carriers_along_the_best_direction": {"median_speed_km_per_s": 1.4, "median_lifetime_ps": 28, "percent_of_heat_capacity_that_carries_half_the_heat": 2.8}, "heat_carriers_along_the_worst_direction": {"median_speed_km_per_s": 1.9, "median_lifetime_ps": 150, "percent_of_heat_capacity_that_carries_half_the_heat": 0.09}, "frequency_below_which_heat_is_carried_cm-1": {"50%": 59, "90%": 113}, "percent_of_heat_by_frequency_cm-1": {"0 to 20": 16, "20 to 40": 21, "40 to 60": 13, "60 to 80": 15, "80 to 100": 17, "100 to 120": 9, "120 to 140": 4, "over 140": 3}, "percent_of_heat_by_branch": {"1": 16, "2": 16, "3": 12, "4": 9, "5": 9, "6": 6, "7 to 30": 32}, "modes_that_carry_the_most_heat": [{"branch": 1, "at": "q = (1/13, 0, 0)", "equivalent_wavevectors": 4, "frequency_cm-1": 12, "speed_km_per_s": 1.9, "lifetime_ps": 780, "percent_of_heat": 3.9}, {"branch": 2, "at": "q = (1/13, 0, 1/3)", "equivalent_wavevectors": 8, "frequency_cm-1": 17, "speed_km_per_s": 2.3, "lifetime_ps": 270, "percent_of_heat": 3.1}, {"branch": 1, "at": "q = (1/13, 0, 1/3)", "equivalent_wavevectors": 8, "frequency_cm-1": 16, "speed_km_per_s": 2.0, "lifetime_ps": 320, "percent_of_heat": 2.8}, {"branch": 3, "at": "q = (0, 0, 1/3)", "equivalent_wavevectors": 2, "frequency_cm-1": 16, "speed_km_per_s": 4.2, "lifetime_ps": 440, "percent_of_heat": 2.4}, {"branch": 3, "at": "q = (1/13, 0, 0)", "equivalent_wavevectors": 4, "frequency_cm-1": 28, "speed_km_per_s": 4.0, "lifetime_ps": 110, "percent_of_heat": 2.4}, {"branch": 3, "at": "q = (1/13, 0, 1/3)", "equivalent_wavevectors": 8, "frequency_cm-1": 33, "speed_km_per_s": 4.0, "lifetime_ps": 64, "percent_of_heat": 2.1}, {"branch": 1, "at": "q = (1/13, 1/13, 1/3)", "equivalent_wavevectors": 8, "frequency_cm-1": 22, "speed_km_per_s": 2.4, "lifetime_ps": 160, "percent_of_heat": 1.7}, {"branch": 2, "at": "q = (1/13, 0, 0)", "equivalent_wavevectors": 4, "frequency_cm-1": 17, "speed_km_per_s": 2.7, "lifetime_ps": 130, "percent_of_heat": 1.4}], "heat_capacity_weighted_anharmonic_linewidth_percent_of_frequency": 0.65, "cubic_forces_at_classical_thermal_displacements_percent_of_harmonic": 18, "four_phonon_percent_of_heat_carrying_phonons_scattering": 10, "tunnelling_percent_of_conductivity": 1}, "structure": {"cell": {"a": 4.074, "c": 29.612}, "sites": [["Cd", "2a", 0, 0, 0], ["Be", "4e", 0, 0, 0.2033], ["Be", "4e", 0, 0, 0.3905], ["Te", "2c", 0, 0.5, 0.25], ["Te", "4f", 0, 0.5, 0.0637], ["Te", "4f", 0, 0.5, 0.6565]], "relaxed_in": "r²SCAN+rVV10", "starting_structure": "a calculated one, made by putting other elements into a structure from the Materials Project or the Crystallography Open Database and relaxing it with the learned potential PET-OMat"}, "ground_state": {"method": "r²SCAN+rVV10", "program": "dft", "energy_above_hull_meV_per_atom": 34, "magnetic_order": "none"}, "notes_on_the_results": {"notes": ["The conductivity would be 12% higher without four-phonon scattering, and 4% lower in the relaxation-time approximation.", "Our own correction for the longest sound waves, which phono3py's mesh samples poorly, gives 9% of the conductivity.", "By the fitted force constants, the lowest optical mode at Γ is 39 cm⁻¹, moving the atoms mostly perpendicular to c, with 61% of its kinetic energy on Te (41% on Te2 and 14% on Te3) and 37% on Cd; and the lowest mode of the waves that double the cell, at the zone-boundary point q = (0, 0, 1), is 25 cm⁻¹, moving the atoms mostly perpendicular to c, with 74% of its kinetic energy on Te (31% on Te3 and 26% on Te2) and 21% on Cd. Under 40 cm⁻¹ the fit can be off by tens of cm⁻¹, and can hide a weak instability.", "A separate calculation of its harmonic spectrum, by frozen waves, found no imaginary mode at its own wavevectors."]}, "run_times": {"this_property": ["Drawing of randomly displaced supercells: 1 s on 4 vCPUs (AMD EPYC).", "r²SCAN+rVV10 single point, 130 runs: from 7 s (50 atoms, 4 k-points) to 30 s (40 atoms, 2×2×2 k-mesh) on 16 vCPUs, summing to 30 min.", "r²SCAN+rVV10 single point, 2 runs (30 atoms, 8 k-points): 21 s each on 4 vCPUs (AMD EPYC).", "r²SCAN DFPT permittivity and Born charges with their ground state (10 atoms, 81 k-points, further k-points of its own for the field's response): 41 s on 16 vCPUs (AMD EPYC).", "phono3py and FourPhonon, phonon Boltzmann transport with three-phonon scattering and randomly sampled four-phonon processes, after a fit of force constants to given forces (10 atoms, 1,014 three-phonon q-points): 5.1 min on 16 vCPUs (AMD EPYC).", "Together these used 9.5 vCPU-hours."]}}